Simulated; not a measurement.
{"formula": "Mg2FeTa2O8", "space_group": "C2/c", "property": "electric field gradients and quadrupole couplings", "method": {"name": "r²SCAN+U (U = 2.5 eV on Fe)", "program": "dft", "known_error": "In our tests on 74 crystals, none a known magnet or with a U, 83 quadrupole couplings lay typically 10% from the measured ones, but small ones can be far off, and in four salts with nearly degenerate d orbitals Fe's Mössbauer splittings were mostly 1.6 to 3 times too large."}, "notes": ["The gradients are for atoms at rest. Vzz is the tensor's principal value of largest size. A coupling is the size of eQVzz/h, for the isotope's tabulated quadrupole moment Q (Stone, IAEA, INDC(NDS)-0833, 2021). A site's number counts its element's sites in the structure's order.", "Spin–orbit coupling is left out, which can move the gradients at and beside Ta. In our tests it moved some heavy elements' by next to nothing, and Bi's in Bi₂Se₃ by over half.", "The gradients are those of the magnetic state, whose order, uneven filling of the orbitals or slight distortion can give a site a gradient or an asymmetry that the structure's symmetry forbids. Where it makes a site's atoms differ, the largest is given. An NQR line leaves out the hyperfine field of that order, which would split it.", "The remaining notes are on the crystal's structure and ground state.", "In our tests on oxides, the gap in r²SCAN with a U missed measured ones by 0.5 eV on average, and was about as often too wide as too narrow.", "r²SCAN+U can choose the wrong magnetic order, or give one to a crystal that really has none."], "caution": "Some of these results are doubtful; see the notes after them.", "values": {"sites": {"Mg": {"Vzz_1e21_V_per_m2": 1.54, "asymmetry": 0.57, "Vzz_axis": "at 88° to its shortest bond (to O)", "isotope": "25Mg", "quadrupole_coupling_size_MHz": 7.43, "highest_NQR_line_MHz": 2.11}, "Fe": {"Vzz_1e21_V_per_m2": 16.1, "asymmetry": 0.18}, "Ta": {"Vzz_1e21_V_per_m2": 16.1, "asymmetry": 0.39, "isotope": "181Ta", "quadrupole_coupling_size_MHz": 1231, "highest_NQR_line_MHz": 260}, "O1": {"Vzz_1e21_V_per_m2": -1.89, "asymmetry": 0.72, "isotope": "17O", "quadrupole_coupling_size_MHz": 1.17, "highest_NQR_line_MHz": 0.324}, "O2": {"Vzz_1e21_V_per_m2": -2.34, "asymmetry": 0.96, "isotope": "17O", "quadrupole_coupling_size_MHz": 1.45, "highest_NQR_line_MHz": 0.386}, "O3": {"Vzz_1e21_V_per_m2": -2.34, "asymmetry": 0.43, "isotope": "17O", "quadrupole_coupling_size_MHz": 1.45, "highest_NQR_line_MHz": 0.421}, "O4": {"Vzz_1e21_V_per_m2": 1.78, "asymmetry": 0.44, "isotope": "17O", "quadrupole_coupling_size_MHz": 1.1, "highest_NQR_line_MHz": 0.319}}}, "structure": {"cell": {"a": 19.076, "b": 5.981, "c": 5.134, "beta": 89.41}, "sites": [["Mg", "8f", 0.2284, 0.1411, 0.2539], ["Fe", "4e", 0, 0.1509, 0.25], ["Ta", "8f", 0.1169, 0.3348, 0.7603], ["O", "8f", 0.0599, 0.1277, 0.9188], ["O", "8f", 0.0726, 0.3923, 0.427], ["O", "8f", 0.1874, 0.3967, 0.0471], ["O", "8f", 0.1914, 0.146, 0.6198]], "relaxed_in": "r²SCAN+U (U = 2.5 eV on Fe)", "starting_structure": "a calculated one from the Materials Project"}, "ground_state": {"method": "r²SCAN+U", "program": "dft", "energy_above_hull_meV_per_atom": 12, "magnetic_order": "ferromagnetic", "kind_of_order_is_decided_in_this_method": false}, "notes_on_the_results": {"notes": ["Where the asymmetry is near 1, Vzz's sign and axis say little.", "The remaining notes are on the crystal's structure and ground state.", "The lowest calculated mixture of competing phases rests on the fitted energy of Fe, with which that metal's compounds are usually off by 0.1 eV for each of its atoms, and seldom by over 0.3. Alloys and other metal-rich compounds of Fe are left out in r²SCAN+U, and one of them might lower the mixture.", "The magnetic order is undecided, since the lowest states are too close to rank with confidence.", "The gap depends on the order: in r²SCAN+U and on the same k-points, another state, with opposed spins and no net moment, has a gap that is 0.09 eV wider.", "The electrons with a U may settle in several states, and this is the lowest that a search found in this cell."]}, "run_times": {"this_property": ["r²SCAN+U single point with electric field gradients (26 atoms, 160 k-points, spin-polarised): 42 s on 16 vCPUs (AMD EPYC)."]}}